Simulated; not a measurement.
{"formula": "CaPdAu3", "space_group": "Cmcm", "property": "plasma frequency and Fermi velocity", "method": {"name": "r²SCAN", "program": "The DFT code and BoltzTraP2 26.3.1", "known_error": "In our tests on 28 metals, its plasma frequencies missed the measured ones by 13% in the median and were mostly too high, most of all in the magnets Fe and FeSn, at 1.7 and 2.6 times the measured."}, "notes": ["BoltzTraP2 interpolated the bands from 3168 irreducible k-points. The sums over the Fermi surface are at 300 K, without spin–orbit coupling. The plasma frequency is Drude's, unscreened. All electrons are taken to have one mean free path λ, which isn't calculated. Correlations that make electrons heavier are left out."], "structure": {"cell": {"a": 5.533, "b": 13.423, "c": 5.424}, "sites": [["Ca", "4c", 0, 0.4059, 0.25], ["Pd", "4a", 0, 0, 0], ["Au", "4c", 0, 0.8202, 0.25], ["Au", "8g", 0.247, 0.6433, 0.25]], "relaxed_in": "r²SCAN", "starting_structure": "a calculated one from the Alexandria database"}, "values": {"plasma_frequency_eV": 4.23, "rms_fermi_velocity_1e5_m_per_s": 6.27, "resistivity_times_mean_free_path_1e-16_ohm_m2": 18.6, "lowest_plasma_frequency_eV": 3.78, "highest_plasma_frequency_eV": 4.5, "resistivity_times_mean_free_path_along_best_axis_1e-16_ohm_m2": 16.4, "resistivity_times_mean_free_path_along_worst_axis_1e-16_ohm_m2": 22.6}, "ground_state": {"method": "r²SCAN", "program": "dft", "energy_above_hull_meV_per_atom": 37, "magnetic_order": "none"}, "notes_on_the_results": {"notes": ["The plasma frequency is 4.50 eV along a, 4.38 along b and 3.78 along c, with a root mean square of 4.23. On their own k-mesh, these sums have 0.35 states per eV and atom at the Fermi level.", "The resistivity times λ is 16.4 × 10⁻¹⁶ Ω m² along b, 17.9 along a and 22.6 along c, with a harmonic mean of 18.6."]}, "run_times": {"this_property": ["r²SCAN single point with band energies, 13 runs (10 atoms, 200 k-points): from 14 s to 26 s (both of those: bands at 320 k-points) on 16 vCPUs (AMD EPYC), summing to 4.5 min.", "BoltzTraP2, band interpolation and Boltzmann transport, 4 runs (10 atoms, 5 bands): from 7 s (80 irreducible k-points) to 18 s (1,210 irreducible k-points) on 4 vCPUs (AMD EPYC), summing to 45 s.", "BoltzTraP2, band interpolation and Boltzmann transport (10 atoms, 5 bands, 3,168 irreducible k-points): 39 s on 32 vCPUs (AMD EPYC).", "Together these used 95 vCPU-minutes."]}}